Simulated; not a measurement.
{"formula": "BaCa5Ag6", "space_group": "Cmmm", "property": "orbital make-up of the electronic states", "method": {"name": "r²SCAN, with Löwdin's projections of the states", "program": "our DFT code", "known_error": "In our tests on 61 crystals, our DFT code and VASP agreed within 0.05 eV on a centre and 1 point on a share nine times in ten, but another choice of orbitals often changes a share by 10 to 60% of itself, and typically moves a centre by 0.1 eV, or by 0.3 for an early metal's d and 0.7 for a metal's p."}, "notes": ["Our DFT code projects the states on free atoms' orbitals, made orthogonal by Löwdin's method, and our own script averages over energy, so counts and shares are approximate.", "A shell's centre is the mean energy of the middle 80% of its filled states, over all its element's atoms, and its marks are the means around their 10% and 90% points. Its count includes its share of the bonds, so a formally empty shell has one too.", "Energies are from the Fermi level, and states are counted down to −12 eV, or −17 for Ba 5p. A shell may have gaps between its marks, so its centre is a mean and needn't be a level. Weight in a distant band can pull a mark far out, and the centre too.", "Densities of states are of both spins, and are converged to about 5%, except beside narrow peaks and in dips. Those at the Fermi level are averaged over about 0.1 eV, so beside a steep edge they take in its tail.", "The empty d shells of Ba and Ca are projected on for the shares, and not for the counts.", "The d shells of Ba and Ca are wide enough to take in part of the neighbours' states, so their weight at the Fermi level can be too high.", "These states are calculated without spin–orbit coupling, which would split Ba 5p."], "caution": "Some of these results are doubtful; see the notes after them.", "structure": {"cell": {"a": 5.328, "b": 16.027, "c": 7.449}, "sites": [["Ba", "2a", 0, 0, 0], ["Ca", "2d", 0, 0, 0.5], ["Ca", "4i", 0, 0.33, 0], ["Ca", "4j", 0, 0.3341, 0.5], ["Ag", "4l", 0, 0.5, 0.2772], ["Ag", "8n", 0, 0.1741, 0.2656]], "relaxed_in": "r²SCAN", "starting_structure": "a calculated one from the Alexandria database"}, "values": {"filled_shells": {"Ba 5p": {"electrons_per_atom": 6.0, "centre_eV": -14.04, "lower_mark_eV": -14.1, "upper_mark_eV": -14.0}, "Ag 4d": {"electrons_per_atom": 9.9, "centre_eV": -5.01, "lower_mark_eV": -5.3, "upper_mark_eV": -4.7}}, "states_at_the_fermi_level_per_eV_per_atom": 0.74, "mean_states_per_eV_per_atom_in_ranges_from_the_fermi_level": {"−1.5 to 0 eV": 0.35, "−0.3 to 0 eV": 0.65, "0 to 0.3 eV": 0.73, "0 to 1.5 eV": 0.67}, "shares_at_the_fermi_level_percent": {"Ca 3d": 42, "Ba 5d": 16, "Ag 4d": 2, "the rest": 40}, "states_at_the_fermi_level_per_eV_per_atom_of_its_element": {"Ba 5d": 1.39, "Ca 3d": 0.74, "Ag 4d": 0.033}}, "ground_state": {"method": "r²SCAN", "program": "our DFT code", "energy_above_hull_meV_per_atom": 51, "magnetic_order": "none"}, "notes_on_the_results": {"notes": ["Within 1.5 eV of the Fermi level the density of states, per eV and atom and averaged over about 0.1 eV, is highest (0.75) at +0.05 eV. Within 1.5 eV of the Fermi level it is lowest (0.20) at −1.05 eV.", "The rest of the states lies in shells that aren't named, such as most elements' outer s, or in no orbital, as between the atoms. At the Fermi level it is so large that the named shells are a poor description. Most metals' empty p shells aren't projected on, so their neighbours' counts and shares take in part of that weight.", "The remaining notes are on the crystal's structure and ground state.", "The crystal's relaxation began in space group P2/m with 12 atoms in the primitive cell, and ended within 0.03 Å of the higher symmetry of space group Cmmm."]}, "run_times": {"this_property": ["Our DFT code, r²SCAN single point with density of states, 2 runs (12 atoms, 175 k-points, 936-point k-mesh for the density of states): 54 to 58 s each on 16 vCPUs (AMD EPYC).", "Of these, the runs added for the analysis of the shells (methods run: r²SCAN) used 15 vCPU-minutes.", "Of these, the runs added for the analysis of the Fermi level (methods run: r²SCAN) used 14 vCPU-minutes.", "A calculation may also rest on runs that weren't added for it."]}}